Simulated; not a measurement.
{"formula": "MnSiO3", "space_group": "P-1", "property": "a calculation that gave no result", "of": {"calculation": "the dielectric response"}, "method": {"name": "the dielectric response, for the crystal as relaxed in r²SCAN+U (U = 1.7 eV on Mn)", "program": "dft"}, "notes": ["Perturbation theory here doesn't take r²SCAN+U with spin. So this calculation moves atoms for the vibrations and the Born charges, and takes the electronic permittivity from HSE06, or failing that from PBEsol. It also repeats the whole in PBEsol, for comparison.", "The remaining notes are on the crystal's structure and ground state.", "In our tests on oxides of divalent Mn or Ni, the gap in r²SCAN with a U was mostly too narrow, by up to 1.8 eV.", "r²SCAN+U can choose the wrong magnetic order, or give one to a crystal that really has none."], "caution": "The crystal's structure or ground state is in some doubt; see the notes after the results.", "structure": {"cell": {"a": 6.73, "b": 7.613, "c": 16.004, "alpha": 91.96, "beta": 96.12, "gamma": 94.8}, "sites": [["Mn", "2i", 0.0429, 0.0678, 0.1047], ["Mn", "2i", 0.0675, 0.5341, 0.606], ["Mn", "2i", 0.1595, 0.6146, 0.8059], ["Mn", "2i", 0.1725, 0.145, 0.3129], ["Mn", "2i", 0.1958, 0.6888, 0.0174], ["Mn", "2i", 0.2631, 0.2395, 0.5081], ["Mn", "2i", 0.3759, 0.8518, 0.2066], ["Si", "2i", 0.1205, 0.2065, 0.7517], ["Si", "2i", 0.2201, 0.8368, 0.4704], ["Si", "2i", 0.2412, 0.2878, 0.9342], ["Si", "2i", 0.3193, 0.9186, 0.663], ["Si", "2i", 0.3234, 0.4541, 0.1899], ["Si", "2i", 0.4227, 0.5413, 0.3807], ["Si", "2i", 0.4924, 0.8201, 0.9119], ["O", "2i", 0.0332, 0.6939, 0.4807], ["O", "2i", 0.0591, 0.1687, 0.9705], ["O", "2i", 0.0692, 0.3985, 0.7234], ["O", "2i", 0.0697, 0.922, 0.2253], ["O", "2i", 0.1379, 0.3059, 0.1933], ["O", "2i", 0.155, 0.7685, 0.6899], ["O", "2i", 0.1681, 0.0188, 0.4286], ["O", "2i", 0.1773, 0.4854, 0.9287], ["O", "2i", 0.2355, 0.1141, 0.6788], ["O", "2i", 0.2497, 0.3871, 0.3947], ["O", "2i", 0.2556, 0.8453, 0.9072], ["O", "2i", 0.2769, 0.6197, 0.1342], ["O", "2i", 0.2837, 0.2207, 0.8386], ["O", "2i", 0.3414, 0.8988, 0.5626], ["O", "2i", 0.3515, 0.0165, 0.1019], ["O", "2i", 0.3547, 0.48, 0.5773], ["O", "2i", 0.3794, 0.738, 0.4178], ["O", "2i", 0.4182, 0.5567, 0.2786], ["O", "2i", 0.448, 0.2651, 0.9958], ["O", "2i", 0.4612, 0.0717, 0.2862], ["O", "2i", 0.4946, 0.6535, 0.8422]], "relaxed_in": "r²SCAN+U (U = 1.7 eV on Mn)", "starting_structure": "a measured one from the Crystallography Open Database"}, "ground_state": {"method": "r²SCAN+U", "program": "dft", "energy_above_hull_meV_per_atom": 0, "magnetic_order": "ferrimagnetic", "kind_of_order_is_decided_in_this_method": false}, "notes_on_the_results": {"notes": ["It was stopped before it finished.", "The remaining notes are on the crystal's structure and ground state.", "The magnetic order is undecided, since the lowest states are too close to rank with confidence."]}, "run_times": {"this_calculation": ["r²SCAN+U finite-difference Γ-point phonons with their ground state, unfinished (70 atoms, 18 k-points, spin-polarised): 8.3 h on 16 vCPUs (AMD EPYC)."]}}